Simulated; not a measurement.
{"formula": "Na4OsO5", "space_group": "I4", "property": "magnetic ordering temperature, exchange couplings and magnons", "method": {"name": "r²SCAN fit to collinear orders' energies, with a classical Monte Carlo", "program": "The DFT code and UppASD 6.0.2", "known_error": "On insulators in our tests, it came within a quarter of the measured ordering temperature for 8 of 17, and was mostly too high."}, "notes": ["The couplings are from the energies of collinear orders, with the relaxed crystal held. 18 runs were made, in cells of up to 40 atoms. The k-meshes have 36 to 84 points.", "The Curie–Weiss temperature is much rougher than an ordering temperature, and can have the wrong sign where couplings compete.", "A coupling's neighbours are the number of such pairs that an atom of its first site has, on average.", "With the same couplings, quantum spins S would have mean-field and Curie–Weiss temperatures (S + 1)/S times as large as these classical ones.", "The values leave out spin–orbit coupling.", "The remaining notes are on the crystal's structure and ground state.", "The ground state's two gaps alone don't show whether spin–orbit coupling has inverted the bands.", "With spin–orbit coupling a gap in r²SCAN is usually too narrow, unless the bands are inverted, so it needn't be nearer the real one than the gap without.", "The magnetic orders were compared without spin–orbit coupling, which is strong on Os, and can change which is lowest.", "r²SCAN can choose the wrong magnetic order, or give one to a crystal that really has none."], "caution": "Some of these results are doubtful; see the notes after them.", "structure": {"cell": {"a": 7.206, "c": 4.647}, "sites": [["Na", "8c", 0.096, 0.3012, 0], ["Os", "2a", 0, 0, 0.4671], ["O", "2a", 0, 0, 0.0615], ["O", "8c", 0.0785, 0.25, 0.5037]], "relaxed_in": "r²SCAN", "starting_structure": "a calculated one from the Alexandria database"}, "values": {"curie_temperature_K": 61, "mean_field_temperature_K": 78, "curie_weiss_temperature_K": 78, "model_keeps_the_order": true, "magnon_bandwidth_meV": 36, "spin_wave_stiffness_meV_Å2": 97, "exchange_stiffness_pJ_per_m": 0.65, "mean_spins_with_what_they_induce_μB": {"Os": 2.0}, "chief_couplings": [{"pair": "Os–Os", "distance_Å": 4.65, "neighbours": 2, "J_meV": 1.35}, {"pair": "Os–Os", "distance_Å": 5.6, "neighbours": 8, "J_meV": 2.25}, {"pair": "Os–Os", "distance_Å": 7.21, "neighbours": 4, "J_meV": -0.15}]}, "ground_state": {"method": "r²SCAN", "program": "dft", "energy_above_hull_meV_per_atom": 57, "magnetic_order": "ferromagnetic"}, "notes_on_the_results": {"notes": ["They are fitted to E = −Σ J e·e over pairs of unit vectors, so a positive J favours parallel spins. There are 6 couplings, out to 9.3 Å, which take in those of longer bonds. Of the couplings, 3 are too small to tell from none, and taken as none. The fit misses the energies by 0.25 meV per spin, where those energies span 18 meV per spin. So large a misfit could hide weak couplings that matter, so the results are rough.", "All of one atom's couplings add up to: Os +20.1 meV.", "In the model this order is stable against every small turn, so no spiral, canting or other order lies lower.", "The magnons are from linear spin-wave theory without anisotropy. Their stiffness is the geometric mean of three principal values that run from 78 to 110 meV Å².", "The remaining notes are on the crystal's structure and ground state.", "Without a U, the gap in r²SCAN of a compound with moments on an open d shell can be several times too narrow."]}, "run_times": {"this_property": ["r²SCAN single point, 16 runs (spin-polarised): from 5 s (20 atoms, 80 k-points) to 73 s (40 atoms, 48 k-points) on 16 vCPUs, summing to 7.8 min.", "r²SCAN single point, 2 runs (20 atoms, 72 k-points, spin-polarised): 26 to 36 s each on 4 vCPUs (Intel Xeon).", "UppASD, classical Heisenberg Monte Carlo temperature scan with the model's ground state and spin waves (1 spin and 7 couplings per cell, supercells of some thousands of spins): 26 s on 16 vCPUs (AMD EPYC).", "Together these used 2.3 vCPU-hours."]}}